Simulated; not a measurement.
{"formula": "Fe6Zn2C", "space_group": "P4/mmm", "property": "Bader charges", "method": {"name": "r²SCAN, with Bader's analysis of the density", "program": "our DFT code", "known_error": "In our tests on over 100 crystals, our DFT code's and VASP's mean charges of an element differed by 0.01 e in the median, and by about 0.3 e at most, in perchlorates, where our DFT code's match a calculation with all the electrons."}, "notes": ["Sites are numbered by element in the order of the structure's list, and are given only where an element's atoms differ by 0.05 e or more.", "A Bader charge is not an oxidation state: in a salt it's usually smaller, and in an alloy it also counts how the atoms share the space.", "Our own script averages the atoms' charges, and gives any maximum of the density on a bond between two like atoms of a non-metal or metalloid to those atoms.", "Electrons between the atoms, as in an electride, count as an atom's unless the density has a maximum there.", "The remaining notes are on the crystal's structure and ground state.", "r²SCAN puts the magnetic metals Cr, Fe and Co too low in energy beside many of their compounds, so one that has been made can seem unstable, most of all where that element is among its competing phases.", "r²SCAN can give a metal moments that are too large, or that the real one lacks, and can choose the wrong order."], "values": {"mean_charges_e": {"Fe": 0.26, "Zn": -0.06, "C": -1.43}, "charges_of_unlike_sites_e": {"Fe1": 0.07, "Fe2": 0.5, "Fe3": 0.21}, "mean_basin_volumes_Å3": {"Fe": 11.4, "Zn": 12.8, "C": 9.0}}, "structure": {"cell": {"a": 3.878, "c": 6.86}, "sites": [["Fe", "2e", 0, 0.5, 0.5], ["Fe", "2f", 0, 0.5, 0], ["Fe", "2g", 0, 0, 0.2787], ["Zn", "2h", 0.5, 0.5, 0.2532], ["C", "1a", 0, 0, 0]], "relaxed_in": "r²SCAN", "starting_structure": "a calculated one, made by putting other elements into a structure from the Materials Project or the Crystallography Open Database and relaxing it with the learned potential PET-OMat"}, "ground_state": {"method": "r²SCAN", "program": "our DFT code", "energy_above_hull_meV_per_atom": 87, "magnetic_order": "ferromagnetic"}, "run_times": {"this_property": ["Our DFT code, r²SCAN single point with Bader charges (9 atoms, 810 k-points, spin-polarised): 61 s on 4 vCPUs (AMD EPYC)."]}}